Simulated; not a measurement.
{"formula": "TiNb2Pt", "space_group": "P4_2/mmc", "property": "electric field gradients and quadrupole couplings", "method": {"name": "r²SCAN", "program": "dft", "known_error": "These runs use's own PAW data, which differ from the ground state's."}, "notes": ["The gradients are for atoms at rest. Vzz is the tensor's principal value of largest size. A coupling is the size of eQVzz/h, for the isotope's tabulated quadrupole moment Q (Stone, IAEA, INDC(NDS)-0833, 2021).", "Spin–orbit coupling is left out, which can move the gradients at and beside Pt. In our tests it moved some heavy elements' by next to nothing, and Bi's in Bi₂Se₃ by over half.", "We haven't compared a gradient at Pt with measurement, so the known error doesn't cover it."], "caution": "Some of these results are doubtful; see the notes after them.", "values": {"sites": {"Ti": {"Vzz_1e21_V_per_m2": 1.52, "asymmetry": 0.0, "isotope": "49Ti", "quadrupole_coupling_size_MHz": 9.07, "highest_NQR_line_MHz": 1.94}, "Nb": {"Vzz_1e21_V_per_m2": 9.87, "asymmetry": 0.01, "isotope": "93Nb", "quadrupole_coupling_size_MHz": 76.3, "highest_NQR_line_MHz": 12.7}, "Pt": {"Vzz_1e21_V_per_m2": -2.69, "asymmetry": 0.13, "Vzz_axis": "at right angles to c"}}}, "structure": {"cell": {"a": 5.131, "c": 5.121}, "sites": [["Ti", "2e", 0, 0, 0.25], ["Nb", "4k", 0.2497, 0.5, 0.5], ["Pt", "2c", 0, 0.5, 0]], "relaxed_in": "r²SCAN", "starting_structure": "a calculated one from the Open Quantum Materials Database"}, "ground_state": {"method": "r²SCAN", "program": "dft", "energy_above_hull_meV_per_atom": 12, "magnetic_order": "none"}, "notes_on_the_results": {"notes": ["Among the atoms of Pt, Vzz lies along 2 different directions.", "By Löwdin's projections in the DFT code, Pt's d orbitals hold 8.76 electrons, and dxy + dx²−y² − (dxz + dyz)/2 − dz² is +0.03, with z along the axis of Vzz. These counts move charge from anions to cations, so they compare only between sites with like neighbours, and to about 0.03 electron. A positive imbalance makes Vzz more positive, but uneven p orbitals, which aren't counted, often outweigh it.", "The gradient at Pt is what is left of large parts that cancel.", "At Ti and Nb, a coarser mesh of k-points may change the gradient by up to a quarter, or by 0.04 × 10²¹ V/m² where it is small.", "The remaining notes are on the crystal's structure and ground state.", "The crystal lies 12 meV per atom above another structure of this formula, one built by analogy with a form of TiV₂Pt, in space group Ama2."]}, "run_times": {"this_property": ["r²SCAN single point with electric field gradients (8 atoms, 2,816 k-points): 87 s on 4 vCPUs (Intel Xeon).", "r²SCAN single point with electric field gradients on a coarser k-mesh as a check (8 atoms, 1,372 k-points): 58 s on 4 vCPUs (Intel Xeon).", "r²SCAN single point (8 atoms, 640 k-points): 21 s on 4 vCPUs (AMD EPYC).", "Together these used 11 vCPU-minutes."]}}